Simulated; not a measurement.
{"formula": "TaN", "space_group": "P-6m2", "property": "phonon-limited electrical resistivity", "method": {"name": "An attempt at harmonic phonons and their coupling to the electrons by linear response in r²SCAN, without spin–orbit coupling, and then at the Boltzmann equation, whose result our own script scales to the converged plasma energy", "program": "dft"}, "notes": ["The DFT code relaxed the crystal again in r²SCAN, where its volume is the same. Linear response gave its harmonic phonons and their coupling to the electrons, on a mesh that stands for a supercell 12 Å wide. The electrons' smearing of 0.4 eV, with which the phonons were calculated, can hide a weak charge-density wave.", "Spin–orbit coupling is left out, which may matter with Ta.", "The remaining notes are on the crystal's structure and ground state.", "A real form can lie above another if it is made at high pressure or temperature. DFT can also misrank two forms, as r²SCAN puts rutile above anatase, and hcp Co above bcc."], "caution": "Some of these results are doubtful; see the notes after them.", "values": {"resistivity_300K_microohm_cm": null}, "structure": {"cell": {"a": 2.936, "c": 2.885}, "sites": [["Ta", "1a", 0, 0, 0], ["N", "1d", "1/3", "2/3", 0.5]], "relaxed_in": "r²SCAN", "starting_structure": "a measured one from the Crystallography Open Database"}, "ground_state": {"method": "r²SCAN", "program": "dft", "energy_above_hull_meV_per_atom": 22, "magnetic_order": "none"}, "notes_on_the_results": {"notes": ["No value is given. It is a semimetal or a poor metal, with a plasma energy of 0.9 eV in r²SCAN, whose few carriers depend too much on the functional and the mesh.", "The run's numbers follow all the same. They may be far off.", "By the Boltzmann equation, phonons give a perfect crystal 31.2 μΩ cm at 300 K, as the inverse of its mean conductivity. It is 27.4 in the plane of a and b, and 43.4 along c.", "Carriers, in r²SCAN: a plasma energy of 0.92 eV, 0.03 states per eV per atom at the Fermi level, and a root mean square speed of 0.36 × 10⁶ m/s. The plasma energy is a root mean square over directions. It is 0.989 in the plane of a and b, and 0.773 along c.", "Scattering: λ = 0.03, and λ_tr = 0.03 with each collision counted by how much it turns the current. Half of λ_tr comes from phonons under 62.6 meV. The lifetime, by Drude's formula, is 184 fs.", "In μΩ cm, the resistivity is 1207 λ_tr over the square of the plasma energy in eV, times 0.74 for how fully 300 K excites the phonons, and times 0.92 for the rest: the current favours the states that scatter least, and the bands change within kT of the Fermi level. With only the temperature and the phonons' excitation changed, as in Ziman's formula, it rises by 0.502% per K at 300 K, and falls to 3.2 μΩ cm at 77 K, where that formula errs high. Half of the resistivity at 77 K comes from phonons under 8.1 meV.", "The mean free path, weighted by the current, is 110 nm. A square wire 8 nm wide along the best of three directions at right angles would have 261 μΩ cm, if its walls scatter every electron diffusely. Wires in other directions may differ: in our two tests on cubic metals, they gave up to 7% more in NiAl, and about twice as much in ReO₃.", "By Drude's formula, the resistivity is scaled from the plasma energy on the Fermi surface's mesh to the converged one. The mean free path isn't scaled, and its change with the mesh isn't given. With an eighth of the points on the mesh for the Fermi surface, the resistivity comes out 11% higher, and changes by up to 16% along single directions, and the wire's differs by 18%. That is usually mostly the coarser mesh's own error, and no error bar. The full mesh's density of states is within 3% of the converged one. The phonons' own mesh wasn't refined.", "The remaining notes are on the crystal's structure and ground state.", "The crystal lies 22 meV per atom above another structure of this formula, a measured one (COD 2106407) in space group P-62m."], "on_the_method": {"known_error": "In our tests it gave 0.35 to 1.6 times the measured resistivities of 37 compounds, and typically 0.85 times. Those runs had passed the checks that this one failed."}}, "run_times": {"this_property": ["r²SCAN single point (2 atoms, 8×8×8 k-mesh): 5 s on 4 vCPUs (Intel Xeon Platinum 8488C).", "r²SCAN relaxation, 2 runs (2 atoms): 6 s (17×17×17 k-mesh, 4 steps) and 8 s (23×23×23 k-mesh, 2 steps) on 4 vCPUs.", "r²SCAN DFPT electron–phonon coupling with its ground state, Boltzmann resistivity and Eliashberg equations (2 atoms, 12×12×12 k-mesh, 4×4×4 q-mesh, 34×34×34 fine k- and q-mesh): 3.8 min on 16 vCPUs (AMD EPYC).", "Together these used 62 vCPU-minutes."]}}